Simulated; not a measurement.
{"material": "amorphous Hf₀.₉Be₀.₁O₁.₉ on monolayer MoSe₂", "family": "amorphous insulators on monolayer channels", "design": {"channel": "MoSe2", "host": "Hf", "guest": "Be", "share": 0.1, "nitrogen": 0}, "what": "one periodic stack of amorphous Hf₀.₉Be₀.₁O₁.₉ and monolayer MoSe₂, with two interfaces", "formula": "Be4Hf37Mo12H8O82Se24", "method": "A stack is periodic, with one perfect trigonal prismatic sheet of 12 formula units between the two faces of a film of the insulator. The film was melted and quenched alone by the learned potential PET-MAD, with every mass set to 25 u, and four hydrogens on each face, which extra anions balance (two H₂O in an oxide). Restraints kept it within 21 Å, the anions apart, and each hydrogen on an anion near its face. That potential, with D3's dispersion, laid the sheet on the film and set the stack's height. Then r²SCAN+rVV10 relaxed its atoms for up to about eight steps at Γ, and r²SCAN at one other k-point lined up the sheet and the film's middle by the potentials at their atoms. The insulator's edges are medians over 6 cells of the glass alone, which PET-MAD quenched and r²SCAN relaxed. They are from PBE0 with 1/ε∞ of exact exchange, in one snapshot of PET-MAD's zero-point and 300 K vibrations. The sheet is cut from the 2H crystal, as r²SCAN+rVV10 relaxes that. Its edges are the free sheet's in HSE06, each moved as spin–orbit coupling moves r²SCAN's. The code is our DFT code, but for the crystal, the spin–orbit shifts and the glass's ε∞, which are VASP's.", "check_against_measurements": {"summary": "This method failed its check, against 20 barriers for holes by photoemission on MoS₂ and WS₂ of one or more layers. A change of insulator was 1.31 eV off (root mean square), where 0.5 was allowed and predicting no change gives 1.28. The values were 1.0 eV off, and the worst, one each of TiO₂ and ZnO, 2.5 eV. Three changes of channel on silica were 0.95 eV off, against 0.57. Six conduction edges by internal photoemission were from 0.4 eV too low to 1.4 eV too high. These figures are from before hydrogen was tethered to the anions in the melt. The channel's gap, which the barrier for electrons subtracts, is unchecked, as are the density, the permittivity and the bonds.", "properties": {}}, "caveats": ["The barriers rest on the dipoles of the film's faces, which the potential and the assumed amount of hydrogen set, and the standard errors leave that out. The potential feels no long-range field, and nothing keeps a film unpolarised. So a stack's barriers are for the film's middle, between faces whose own can differ by 2 eV. An insulator that is grown on a sheet may meet it quite differently, and its screening of the sheet's gap isn't included.", "A stack has a gap if r²SCAN gives it over 0.3 eV at its one k-point. The others are averaged in, and the mean is unsound if they are the majority.", "By our own rule, a cell is partly crystallised if its cations' strongest Bragg peak is over half a perfect crystal's. Glassy ones have 0.15 to 0.4 of it, and some lie between.", "The hybrid's gaps of these glasses can miss those of real films by about 2 eV either way. Silica's is 9.9 eV against a measured 8.9 (Afanas'ev and Stesmans, 2000).", "The quick quench leaves defects in some films, such as molecules of water, or silicon with under four anions."], "this_stack": {"electron_barrier_ev": 1.917, "hole_barrier_ev": 2.375, "r2scan_gap_at_one_k_point_ev": 1.995}, "mean_of_all_stacks": {"electron_barrier_ev": 1.829, "hole_barrier_ev": 2.462, "percent_with_a_gap": 100.0}, "partly_crystallised": false, "strongest_bragg_peak_of_the_cations": 0.176, "closest_pair_across_without_hydrogen": {"atoms": "Se–O", "angstrom": 2.88}, "hydrogens_on_no_anion": 0, "oxygens_with_two_or_more_hydrogens": 1, "quench_ps": 13.8, "structure_from_learned_potential": {"lattice_angstrom": [[11.46, 0.0, 0.0], [-5.73, 9.924, 0.0], [0.0, 0.0, 22.788]], "sites_fractional": [["Mo", 0.1831, 0.6889, 0.0512], ["Se", 0.8532, 0.3558, 0.9815], ["Se", 0.8502, 0.3568, 0.1258], ["Mo", 0.3493, 0.0232, 0.0514], ["Se", 0.0149, 0.6886, 0.9789], ["Se", 0.0162, 0.6892, 0.1236], ["Mo", 0.1819, 0.1885, 0.0531], ["Se", 0.848, 0.8558, 0.9797], ["Se", 0.8502, 0.8562, 0.1253], ["Mo", 0.3488, 0.523, 0.0531], ["Se", 0.0161, 0.1886, 0.9805], ["Se", 0.0154, 0.1882, 0.1256], ["Mo", 0.5173, 0.8563, 0.0514], ["Se", 0.183, 0.5213, 0.9796], ["Se", 0.1836, 0.5257, 0.1257], ["Mo", 0.5158, 0.3583, 0.0541], ["Se", 0.182, 0.0228, 0.9791], ["Se", 0.1831, 0.0209, 0.1247], ["Mo", 0.682, 0.6906, 0.0533], ["Se", 0.3483, 0.3555, 0.9811], ["Se", 0.3477, 0.3562, 0.1262], ["Mo", 0.849, 0.0221, 0.0528], ["Se", 0.5159, 0.6884, 0.9797], ["Se", 0.5152, 0.6908, 0.1255], ["Mo", 0.684, 0.1899, 0.053], ["Se", 0.3501, 0.8569, 0.9784], ["Se", 0.3504, 0.8562, 0.1222], ["Mo", 0.8491, 0.5225, 0.0523], ["Se", 0.518, 0.1945, 0.9811], ["Se", 0.5153, 0.1886, 0.1252], ["Mo", 0.0156, 0.8561, 0.0518], ["Se", 0.6816, 0.5246, 0.9814], ["Se", 0.6839, 0.5242, 0.1261], ["Mo", 0.0187, 0.3562, 0.0537], ["Se", 0.6842, 0.025, 0.98], ["Se", 0.6818, 0.0219, 0.1252], ["Be", 0.4022, 0.1299, 0.4047], ["O", 0.9127, 0.6046, 0.6441], ["O", 0.3382, 0.1732, 0.5923], ["O", 0.9411, 0.1443, 0.7224], ["Hf", 0.1269, 0.2877, 0.6865], ["O", 0.1835, 0.6212, 0.6194], ["Hf", 0.2377, 0.6074, 0.7895], ["O", 0.3043, 0.9806, 0.3785], ["O", 0.9449, 0.5868, 0.5279], ["Hf", 0.5672, 0.2796, 0.8358], ["O", 0.446, 0.9871, 0.257], ["Hf", 0.3481, 0.1738, 0.6928], ["O", 0.4194, 0.6755, 0.4278], ["O", 0.1556, 0.0794, 0.3897], ["O", 0.382, 0.6093, 0.5502], ["Hf", 0.0323, 0.5303, 0.6795], ["O", 0.8765, 0.2725, 0.8133], ["O", 0.3842, 0.8577, 0.5747], ["O", 0.172, 0.572, 0.4892], ["O", 0.8484, 0.3455, 0.6886], ["Be", 0.0727, 0.7859, 0.2556], ["Hf", 0.1572, 0.1708, 0.5626], ["O", 0.9647, 0.3389, 0.5214], ["O", 0.9031, 0.8621, 0.6028], ["O", 0.2413, 0.3516, 0.6123], ["O", 0.0408, 0.6867, 0.4167], ["O", 0.4801, 0.2804, 0.3869], ["O", 0.8269, 0.2101, 0.3044], ["Hf", 0.8769, 0.44, 0.8218], ["Hf", 0.9811, 0.7414, 0.5759], ["Be", 0.8851, 0.1815, 0.4932], ["Hf", 0.0483, 0.757, 0.7868], ["O", 0.0768, 0.5985, 0.8326], ["O", 0.494, 0.4157, 0.8467], ["O", 0.5138, 0.0949, 0.858], ["O", 0.7252, 0.0951, 0.6501], ["O", 0.5788, 0.8775, 0.3446], ["O", 0.6906, 0.6061, 0.3746], ["O", 0.577, 0.0811, 0.3858], ["O", 0.6914, 0.321, 0.7674], ["O", 0.0843, 0.1929, 0.2706], ["O", 0.178, 0.0406, 0.5059], ["O", 0.641, 0.5384, 0.7332], ["Hf", 0.5936, 0.9546, 0.5896], ["O", 0.4, 0.6252, 0.7353], ["Hf", 0.4544, 0.5001, 0.771], ["O", 0.3885, 0.8028, 0.7999], ["O", 0.9027, 0.556, 0.7487], ["Hf", 0.771, 0.7201, 0.7674], ["O", 0.0306, 0.4246, 0.3907], ["Hf", 0.2965, 0.8136, 0.6545], ["O", 0.8183, 0.9396, 0.3037], ["O", 0.9494, 0.8209, 0.4946], ["O", 0.3428, 0.9893, 0.7002], ["Hf", 0.3283, 0.0062, 0.5429], ["O", 0.2434, 0.8445, 0.4847], ["O", 0.5343, 0.1123, 0.5679], ["O", 0.7414, 0.3621, 0.5995], ["O", 0.5362, 0.2956, 0.6647], ["Hf", 0.3977, 0.9895, 0.791], ["Hf", 0.0204, 0.3218, 0.3196], ["O", 0.6015, 0.6953, 0.8041], ["O", 0.1923, 0.7667, 0.2357], ["O", 0.661, 0.6882, 0.4783], ["O", 0.8018, 0.1798, 0.4374], ["O", 0.5972, 0.0245, 0.7581], ["Hf", 0.0203, 0.0063, 0.3162], ["Hf", 0.9367, 0.974, 0.6754], ["O", 0.9977, 0.1337, 0.6135], ["Hf", 0.8403, 0.2621, 0.6003], ["O", 0.8064, 0.4698, 0.4066], ["Hf", 0.5568, 0.6048, 0.5502], ["O", 0.1995, 0.3198, 0.5046], ["Hf", 0.7284, 0.4448, 0.6823], ["O", 0.667, 0.9313, 0.8413], ["O", 0.9703, 0.1444, 0.3706], ["O", 0.5355, 0.924, 0.4915], ["O", 0.9648, 0.8381, 0.7291], ["O", 0.506, 0.4262, 0.5059], ["O", 0.1452, 0.1051, 0.6844], ["O", 0.9696, 0.0983, 0.4932], ["O", 0.9663, 0.8445, 0.3723], ["O", 0.6619, 0.8252, 0.5682], ["Be", 0.1518, 0.6514, 0.287], ["O", 0.4705, 0.61, 0.3266], ["Hf", 0.8203, 0.888, 0.5038], ["O", 0.1723, 0.8647, 0.6039], ["Hf", 0.2972, 0.5649, 0.3545], ["Hf", 0.8901, 0.6454, 0.3608], ["Hf", 0.1239, 0.8958, 0.4334], ["O", 0.6615, 0.3235, 0.4915], ["O", 0.7567, 0.1076, 0.5396], ["O", 0.7362, 0.4086, 0.8772], ["Hf", 0.1259, 0.2156, 0.4265], ["O", 0.2102, 0.9053, 0.8193], ["Hf", 0.1746, 0.4605, 0.5586], ["O", 0.9951, 0.6489, 0.2911], ["Hf", 0.5569, 0.3197, 0.5681], ["Hf", 0.353, 0.7464, 0.4951], ["O", 0.0566, 0.9089, 0.257], ["Hf", 0.5583, 0.8277, 0.7521], ["Hf", 0.7823, 0.1756, 0.7397], ["O", 0.7482, 0.8651, 0.7201], ["O", 0.0363, 0.3763, 0.6293], ["O", 0.1231, 0.4485, 0.7348], ["O", 0.4256, 0.112, 0.4712], ["Hf", 0.6165, 0.1259, 0.474], ["O", 0.3104, 0.5003, 0.8347], ["Hf", 0.9709, 0.496, 0.4589], ["O", 0.3176, 0.3392, 0.7255], ["O", 0.7595, 0.9128, 0.4239], ["O", 0.2747, 0.73, 0.3379], ["O", 0.4101, 0.18, 0.7765], ["Hf", 0.4259, 0.9236, 0.3382], ["O", 0.1512, 0.5085, 0.285], ["O", 0.2164, 0.365, 0.3701], ["O", 0.6296, 0.5179, 0.6049], ["Hf", 0.7532, 0.0613, 0.364], ["O", 0.8832, 0.7156, 0.832], ["O", 0.4897, 0.8473, 0.6688], ["O", 0.1694, 0.7058, 0.7259], ["Hf", 0.6044, 0.7296, 0.3891], ["Hf", 0.6135, 0.4286, 0.4297], ["H", 0.1255, 0.2134, 0.2323], ["H", 0.7725, 0.9078, 0.2669], ["H", 0.5067, 0.0753, 0.2418], ["H", 0.2817, 0.843, 0.2302], ["H", 0.6591, 0.8743, 0.874], ["H", 0.6427, 0.9964, 0.8554], ["H", 0.5421, 0.4809, 0.8774], ["H", 0.2882, 0.452, 0.8713]]}, "structure_after_r2scan": {"lattice_angstrom": [[11.46, 0.0, 0.0], [-5.73, 9.924, 0.0], [0.0, 0.0, 22.788]], "sites_fractional": [["Mo", 0.1949, 0.7434, 0.0506], ["Se", 0.8671, 0.4112, 0.9794], ["Se", 0.8625, 0.4112, 0.1247], ["Mo", 0.3613, 0.0777, 0.0504], ["Se", 0.0282, 0.7438, 0.9775], ["Se", 0.0279, 0.7434, 0.123], ["Mo", 0.1943, 0.2428, 0.0519], ["Se", 0.8615, 0.9112, 0.9783], ["Se", 0.8627, 0.9109, 0.1245], ["Mo", 0.3622, 0.5783, 0.0516], ["Se", 0.0286, 0.2436, 0.9789], ["Se", 0.0281, 0.2428, 0.1255], ["Mo", 0.5284, 0.9116, 0.0507], ["Se", 0.1954, 0.5764, 0.9783], ["Se", 0.1966, 0.5783, 0.1243], ["Mo", 0.5291, 0.4129, 0.0518], ["Se", 0.1946, 0.0778, 0.9777], ["Se", 0.1952, 0.076, 0.1243], ["Mo", 0.6956, 0.7447, 0.0515], ["Se", 0.36, 0.4105, 0.9795], ["Se", 0.3614, 0.4112, 0.1248], ["Mo", 0.8616, 0.0774, 0.0517], ["Se", 0.529, 0.7445, 0.9782], ["Se", 0.529, 0.7457, 0.1243], ["Mo", 0.6965, 0.2453, 0.051], ["Se", 0.3611, 0.9104, 0.9775], ["Se", 0.3608, 0.9108, 0.123], ["Mo", 0.8618, 0.5769, 0.0507], ["Se", 0.529, 0.2475, 0.979], ["Se", 0.5285, 0.2443, 0.1238], ["Mo", 0.0286, 0.9108, 0.0508], ["Se", 0.6953, 0.579, 0.9783], ["Se", 0.6965, 0.5784, 0.1246], ["Mo", 0.0305, 0.4104, 0.0524], ["Se", 0.696, 0.0787, 0.9784], ["Se", 0.6943, 0.0778, 0.1243], ["Be", 0.3639, 0.0972, 0.4009], ["O", 0.905, 0.6016, 0.6358], ["O", 0.3332, 0.1659, 0.5907], ["O", 0.9432, 0.1506, 0.7261], ["Hf", 0.1245, 0.2997, 0.6849], ["O", 0.1563, 0.6531, 0.6121], ["Hf", 0.2339, 0.6129, 0.7898], ["O", 0.2907, 0.8996, 0.3832], ["O", 0.96, 0.5456, 0.5219], ["Hf", 0.5657, 0.2878, 0.8347], ["O", 0.428, 0.9225, 0.265], ["Hf", 0.3446, 0.18, 0.6914], ["O", 0.4169, 0.7189, 0.4263], ["O", 0.1938, 0.0525, 0.3866], ["O", 0.3728, 0.5962, 0.552], ["Hf", 0.0304, 0.5392, 0.6764], ["O", 0.8769, 0.2829, 0.813], ["O", 0.3817, 0.8582, 0.578], ["O", 0.1881, 0.5409, 0.4748], ["O", 0.8545, 0.3474, 0.686], ["Be", 0.0484, 0.7349, 0.2536], ["Hf", 0.1272, 0.1261, 0.573], ["O", 0.967, 0.3148, 0.5172], ["O", 0.9439, 0.9289, 0.5947], ["O", 0.2396, 0.3417, 0.6126], ["O", 0.031, 0.6479, 0.4113], ["O", 0.4676, 0.2472, 0.386], ["O", 0.8437, 0.1761, 0.3073], ["Hf", 0.8734, 0.4493, 0.8184], ["Hf", 0.0164, 0.7101, 0.5646], ["Be", 0.8774, 0.1584, 0.4923], ["Hf", 0.0464, 0.7663, 0.7835], ["O", 0.072, 0.607, 0.8297], ["O", 0.4884, 0.4194, 0.8463], ["O", 0.5073, 0.1055, 0.8609], ["O", 0.7262, 0.0919, 0.652], ["O", 0.5973, 0.8337, 0.3373], ["O", 0.6861, 0.5879, 0.3801], ["O", 0.5779, 0.0255, 0.3865], ["O", 0.6915, 0.3235, 0.7653], ["O", 0.1145, 0.1688, 0.2741], ["O", 0.1674, 0.031, 0.5016], ["O", 0.633, 0.5353, 0.7307], ["Hf", 0.5921, 0.9464, 0.5923], ["O", 0.3963, 0.6291, 0.7356], ["Hf", 0.4488, 0.5021, 0.7705], ["O", 0.3844, 0.8083, 0.801], ["O", 0.8985, 0.5625, 0.7428], ["Hf", 0.7645, 0.7181, 0.7637], ["O", 0.0436, 0.4187, 0.3813], ["Hf", 0.291, 0.829, 0.6564], ["O", 0.8422, 0.9238, 0.2986], ["O", 0.9395, 0.7823, 0.5007], ["O", 0.3371, 0.9972, 0.7042], ["Hf", 0.3207, 0.002, 0.5431], ["O", 0.1993, 0.8002, 0.5022], ["O", 0.5236, 0.1036, 0.5664], ["O", 0.7399, 0.3485, 0.5973], ["O", 0.5331, 0.286, 0.6636], ["Hf", 0.3956, 0.9972, 0.7936], ["Hf", 0.0379, 0.2835, 0.3204], ["O", 0.5985, 0.6953, 0.8028], ["O", 0.1644, 0.7007, 0.2396], ["O", 0.6512, 0.6741, 0.4853], ["O", 0.8053, 0.1686, 0.4351], ["O", 0.5951, 0.0306, 0.7608], ["Hf", 0.0391, 0.978, 0.3131], ["Hf", 0.9264, 0.9841, 0.6765], ["O", 0.9829, 0.1619, 0.617], ["Hf", 0.8517, 0.2544, 0.6], ["O", 0.7903, 0.4356, 0.4023], ["Hf", 0.5489, 0.5883, 0.5554], ["O", 0.1895, 0.2798, 0.5089], ["Hf", 0.7248, 0.4433, 0.6772], ["O", 0.6695, 0.9303, 0.8414], ["O", 0.9782, 0.0948, 0.375], ["O", 0.5341, 0.9056, 0.501], ["O", 0.959, 0.846, 0.7261], ["O", 0.506, 0.4138, 0.5068], ["O", 0.1384, 0.1094, 0.6737], ["O", 0.9583, 0.0731, 0.497], ["O", 0.9692, 0.823, 0.3745], ["O", 0.6613, 0.8101, 0.5771], ["Be", 0.1826, 0.5918, 0.2762], ["O", 0.4363, 0.5411, 0.3675], ["Hf", 0.8222, 0.8665, 0.5116], ["O", 0.1766, 0.8882, 0.6078], ["Hf", 0.264, 0.5277, 0.389], ["Hf", 0.8731, 0.6195, 0.3589], ["Hf", 0.1227, 0.8516, 0.4296], ["O", 0.6451, 0.2937, 0.4875], ["O", 0.7497, 0.1001, 0.5399], ["O", 0.7351, 0.4224, 0.8738], ["Hf", 0.1254, 0.1578, 0.435], ["O", 0.2051, 0.9118, 0.8188], ["Hf", 0.1705, 0.4229, 0.5493], ["O", 0.9195, 0.6187, 0.2792], ["Hf", 0.5566, 0.3039, 0.5672], ["Hf", 0.3428, 0.7352, 0.5038], ["O", 0.081, 0.8822, 0.2569], ["Hf", 0.5534, 0.8317, 0.7531], ["Hf", 0.78, 0.1824, 0.7404], ["O", 0.7385, 0.8639, 0.7179], ["O", 0.0531, 0.4024, 0.6236], ["O", 0.1233, 0.4593, 0.7323], ["O", 0.4053, 0.0642, 0.464], ["Hf", 0.6084, 0.0982, 0.47], ["O", 0.3033, 0.5022, 0.8337], ["Hf", 0.9492, 0.4471, 0.4487], ["O", 0.3106, 0.3392, 0.7254], ["O", 0.7566, 0.8925, 0.4315], ["O", 0.2763, 0.6632, 0.3295], ["O", 0.4112, 0.1899, 0.7755], ["Hf", 0.4252, 0.858, 0.3457], ["O", 0.1392, 0.4441, 0.2717], ["O", 0.1971, 0.3223, 0.3868], ["O", 0.6289, 0.5068, 0.6074], ["Hf", 0.7637, 0.0252, 0.3643], ["O", 0.8789, 0.7159, 0.8277], ["O", 0.4826, 0.8516, 0.672], ["O", 0.167, 0.7112, 0.7253], ["Hf", 0.5963, 0.7029, 0.3977], ["Hf", 0.5977, 0.3991, 0.4275], ["H", 0.1842, 0.2123, 0.2451], ["H", 0.7796, 0.8637, 0.2699], ["H", 0.4842, 0.0114, 0.2494], ["H", 0.2514, 0.7848, 0.239], ["H", 0.6569, 0.8661, 0.8719], ["H", 0.653, 0.9982, 0.8587], ["H", 0.5341, 0.4843, 0.8774], ["H", 0.2822, 0.4521, 0.87]]}, "definitions": "The barrier for holes is the channel's valence edge less the insulator's, and that for electrons is the insulator's conduction edge less the channel's. By our own rule, the glass's valence edge passes over one filled level for every 20 anions, which in oxides usually puts it 0.2 to 0.7 eV under the highest, and with nitrogen can put it further. Its conduction edge passes over up to as many empty levels that are spread over fewer than ten atoms.", "run_times": ["r²SCAN and HSE06 on the channel in our DFT code, 2 runs (3 to 12 atoms): 10 to 58 s each on 16 vCPUs (AMD EPYC).", "melt, quench and vibrations of the glass with PET-MAD, 6 runs (104 atoms): 2,281 to 2,843 s each on 4 vCPUs (AMD EPYC).", "r²SCAN relaxation of the glass in our DFT code, 6 runs (104 atoms): 133 to 531 s each on 16 vCPUs (AMD EPYC).", "levels of the glass in our DFT code, once with HSE06 and twice with dielectric-dependent PBE0, 6 runs (104 atoms): 481 to 760 s each on 16 vCPUs (AMD EPYC).", "melt and quench of the film with PET-MAD, 16 runs (131 atoms): 1,726 to 3,492 s each on 4 vCPUs (AMD EPYC).", "relaxation of the sheet on the film with PET-MAD and D3, 16 runs (167 atoms): 483 to 1,497 s each on 4 vCPUs (AMD EPYC).", "r²SCAN+rVV10 relaxation of the stack in our DFT code, 16 runs (167 atoms): 100 to 223 s each on 16 vCPUs (AMD EPYC, Intel Xeon)."]}